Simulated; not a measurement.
{"formula": "SnNbSe2", "space_group": "P-6m2", "property": "relaxed structure and formation energy", "method": {"name": "r²SCAN", "program": "dft", "known_error": "On compounds other than oxides and halides in our tests, it missed measured formation enthalpies by 0.06 eV per atom and volumes by 1.6% on average. Its competing phases and elements may have used any of our builds. Put on one zero, their energies agreed within 0.13 meV per atom in nine of ten, but about one magnetic run in fifty ended in another state."}, "notes": ["A learned potential took the relaxation's first steps, and DFT finished it. No distortion of lower symmetry was looked for, except any that an order of spins or orbitals brings, so the crystal may be unstable against one.", "The values with spin–orbit coupling rest on a further run, with no atom moved. All the others leave it out.", "The hull is built from a list of measured and predicted phases of these elements, in the same method. Most of those were relaxed by a learned potential and then loosely by DFT, which in a few left the potential's cell as it was.", "In our tests the cohesive energies of 22 transition metals missed by 0.4 eV per atom on average, and a compound carries its elements' errors in proportion.", "The states at the Fermi level are averaged over about 0.1 eV.", "The formation energy is relative to grey Sn, bcc Nb and trigonal Se."], "caution": "Some of these results are doubtful; see the notes after them.", "values": {"formation_energy_eV_per_atom": -0.755, "energy_above_hull_meV_per_atom": 24, "cohesive_energy_eV_per_atom": 4.44, "band_gap_eV": 0.0, "states_at_fermi_level_per_eV_per_atom": 0.31, "unenhanced_sommerfeld_coefficient_mJ_per_K2_per_mol_of_atoms": 0.74, "density_g_per_cm3": 6.46, "volume_Å3_per_atom": 23.76, "magnetic_order": "none", "formation_energy_with_spin_orbit_eV_per_atom": -0.752, "band_gap_with_spin_orbit_eV": 0.0, "states_at_fermi_level_with_spin_orbit_per_eV_per_atom": 0.31, "dimensions_of_bonding": 3, "is_polar": false, "nearest_neighbours_Å": {"Nb–Se": 2.59, "Sn–Se": 2.94}, "neighbours": {"Sn": "2 Se at 2.94 Å (180° apart) and 6 Sn at 3.45 Å", "Nb": "6 Se at 2.59 Å and 6 Nb at 3.45 Å [NbSe₆ trigonal prism]", "Se": "3 Nb at 2.59 Å and 1 Sn at 2.94 Å"}, "lowest_mixture_of_other_formulas": [{"formula": "SnNb3Se6", "space_group": "P6_3/mcm", "share_of_atoms": 0.833, "formation_energy_eV_per_atom": -0.935, "structure_is_by_analogy": true}, {"formula": "Sn", "share_of_atoms": 0.167}], "energy_above_that_mixture_meV_per_atom": 24}, "structure": {"cell": {"a": 3.453, "c": 9.203}, "sites": [["Sn", "1a", 0, 0, 0], ["Nb", "1d", "1/3", "2/3", 0.5], ["Se", "2g", 0, 0, 0.3198]], "relaxed_in": "r²SCAN", "before_relaxation": {"source": "a calculated one, made by putting other elements into a structure from the Materials Project or the Crystallography Open Database and relaxing it with the learned potential PET-OMat", "space_group": "P-6m2", "cell": {"a": 3.476, "c": 9.271}, "sites": [["Sn", "1a", 0, 0, 0], ["Nb", "1d", "1/3", "2/3", 0.5], ["Se", "2g", 0, 0, 0.3196]]}}, "notes_on_the_results": {"notes": ["Through its 6 Se, Nb shares edges with 6 Nb. That count leaves out Sn.", "Another structure of this formula, one built by analogy with a form of SnNbS₂, in space group P6_3/mmc, lies 1 meV per atom below the crystal, which counts as a tie, and has nearly the same volume.", "No lower state came from starting with parallel spins."]}, "run_times": {"relaxation_and_ground_state": ["r²SCAN single point, 4 runs (4 atoms): from 4 s (400 k-points, light settings) to 10 s (400 k-points, spin-polarised, light settings) on 4 vCPUs (AMD EPYC), summing to 29 s.", "r²SCAN relaxation (4 atoms, 484 k-points, 5 steps): 12 s on 4 vCPUs (AMD EPYC).", "r²SCAN relaxation (4 atoms, 2,888 k-points, 5 steps): 15 s on 16 vCPUs (AMD EPYC).", "r²SCAN single point with band energies (4 atoms, 720 k-points, bands at 184 k-points): 8 s on 4 vCPUs (AMD EPYC).", "r²SCAN single point with density of states (4 atoms, 2,023 k-points): 21 s on 4 vCPUs (AMD EPYC).", "r²SCAN+SOC single point with density of states (4 atoms, 2,023 k-points): 15 s on 16 vCPUs (AMD EPYC).", "Together these used 13 vCPU-minutes."]}}